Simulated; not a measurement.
{"formula": "Mn3CrO8", "space_group": "P6_3mc", "property": "effective masses", "method": {"name": "r²SCAN+U without spin–orbit coupling or phonons, as the bare bands' conductivity masses, averaged over each edge's carriers at 300 K", "program": "The DFT code and BoltzTraP2 26.3.1"}, "notes": ["A carrier's mass is the harmonic mean over directions.", "The distance to the next band is the least at one k-point, among the states within 0.1 eV of the edge.", "A density-of-states mass is that of one band with both spins which would hold as many carriers.", "The moments are held in their order, which a real crystal may have lost at 300 K. Another order, even of nearly the same energy, can halve or double a heavy mass.", "These masses can depend strongly on the U, and with the same U two codes differed by a quarter in one of our tests. Real carriers in such a crystal may hop as small polarons, which are left out.", "Coordinates of k are in the reciprocal axes of the conventional cell.", "The remaining notes are on the crystal's structure and ground state.", "In our tests on oxides, the gap in r²SCAN with a U missed measured ones by 0.5 eV on average, and was about as often too wide as too narrow.", "r²SCAN+U can choose the wrong magnetic order, or give one to a crystal that really has none."], "caution": "Some of these results are doubtful; see the notes after them.", "values": {"electron_mass_mₑ": 5.1, "electron_masses_by_direction_mₑ": {"in the ab plane": 8.7, "along c": 2.8}, "electron_density_of_states_mass_mₑ": 6.9, "effective_density_of_conduction_states_at_300_K_per_cm3": 4.5e+20, "conduction_bottom_at": "near k = (0.2, 0.03, 0)", "distance_to_the_next_conduction_band_of_its_spin_eV": 0.0, "distance_to_the_conduction_bottom_of_the_other_spin_eV": 1.49, "hole_mass_mₑ": 5.3, "hole_masses_by_direction_mₑ": {"in the ab plane": 5.2, "along c": 5.6}, "hole_density_of_states_mass_mₑ": 7.3, "effective_density_of_valence_states_at_300_K_per_cm3": 4.9e+20, "valence_top_at": "H", "distance_to_the_next_valence_band_of_its_spin_eV": 0.0, "distance_to_the_valence_top_of_the_other_spin_eV": 0.98}, "structure": {"cell": {"a": 5.674, "c": 8.724}, "sites": [["Mn", "6c", 0.168, 0.832, 0], ["Cr", "2b", "1/3", "2/3", 0.2797], ["O", "2a", 0, 0, 0.1059], ["O", "2b", "1/3", "2/3", 0.8894], ["O", "6c", 0.168, 0.832, 0.3889], ["O", "6c", 0.479, 0.521, 0.1268]], "relaxed_in": "r²SCAN+U (U = 1.7 eV on Mn and 1 eV on Cr)", "starting_structure": "a calculated one from the Materials Project"}, "ground_state": {"method": "r²SCAN+U", "program": "dft", "energy_above_hull_meV_per_atom": 63, "magnetic_order": "ferromagnetic"}, "notes_on_the_results": {"notes": ["Two bands of one spin meet at the valence top, to within 5 meV.", "The gap of these bands, 0.55 eV, is well under HSE06's, 2.01, but HSE06 can overstate the gaps of such compounds, so either may be the nearer.", "The real crystal may be a metal, without these band edges."], "on_the_method": {"known_error": "We have no test on magnets or on bands as narrow as its electrons' and holes', whose masses depend strongly on the functional and the U, and whose real carriers often hop as small polarons."}}, "run_times": {"this_property": ["r²SCAN+U single point with band energies, 6 runs (24 atoms, 240 k-points, spin-polarised): from 11 s (bands at 2 k-points) to 2.9 min (bands at 320 k-points) on 16 vCPUs, summing to 7.1 min.", "BoltzTraP2, band interpolation and Boltzmann transport (24 atoms, 6 bands, 327 irreducible k-points): 7 s on 4 vCPUs (AMD EPYC).", "Together these used 1.9 vCPU-hours."]}}